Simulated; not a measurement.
{"formula": "MnTiMoO6", "space_group": "P4_2nm", "property": "phonon spectrum", "method": {"name": "harmonic phonons by finite displacements in r²SCAN+U", "program": "Our DFT code for the forces and phonopy 4.13 for the dynamical matrices, with our own scripts for the force constants, their interpolation and the sums", "known_error": "In our tests of r²SCAN, 11 of 136 crystals with a measured structure had an imaginary mode, and in 7 crystals whose lowest mode was at 20i to 73i cm⁻¹, VASP's lay within 9 cm⁻¹ of it. Those tests had phonopy's usual interpolation, and not this one, which hasn't been tested against measurement. It's least sure for the softest sound waves, which it can make too stiff or too soft, above all in layers, chains or molecules."}, "notes": ["The force constants are from frozen waves at 6 distinct wavevectors, on a superlattice that is at least 9 Å across.", "The LO–TO splitting is from Born charges and ε∞ found by perturbation theory in our DFT code with PBEsol+U, on the crystal as relaxed in PBEsol+U, with a U of 3.9 eV on Mn and 4.38 eV on Mo, so the longitudinal modes and the highest frequency are less sure than the rest.", "The zone's boundary is listed only where a wave doubles the cell.", "A negative frequency is an imaginary one.", "The remaining notes are on the crystal's structure and ground state.", "The gap in r²SCAN+U may be too narrow, but a U on Mo or W can also open a gap in a crystal that is really a metal.", "r²SCAN+U can choose the wrong magnetic order, or give one to a crystal that really has none."], "caution": "Some of these results are doubtful; see the notes after them.", "values": {"has_imaginary_modes": true, "most_imaginary_frequency_cm-1": -163, "most_imaginary_at": "Γ", "highest_frequency_cm-1": 805, "optical_frequencies_at_gamma_cm-1": [-163, -163, 66, 66, 150, 154, 154, 170, 220, 220, 227, 259, 269, 270, 270, 292, 293, 310, 310, 317, 317, 320, 332, 332, 356, 356, 372, 372, 402, 405, 405, 433, 446, 446, 454, 457, 473, 473, 510, 514, 532, 532, 556, 556, 559, 601, 623, 627, 637, 785, 805], "frequencies_at_zone_boundary_cm-1": {"Z": [-159, -159, 49, 49, 92, 92, 124, 124, 148, 148, 177, 177, 227, 227, 239, 239, 251, 251, 306, 306, 315, 315, 327, 327, 345, 345, 345, 345, 366, 366, 422, 422, 424, 424, 430, 430, 456, 456, 470, 470, 503, 503, 536, 536, 554, 554, 569, 569, 616, 616, 633, 633, 796, 796], "M": [-148, -148, 40, 40, 88, 88, 129, 129, 143, 143, 233, 233, 244, 244, 266, 266, 281, 281, 301, 301, 302, 302, 326, 326, 328, 328, 332, 332, 349, 349, 373, 373, 429, 429, 431, 431, 443, 443, 454, 454, 479, 479, 482, 482, 545, 545, 565, 565, 624, 624, 736, 736, 761, 761], "A": [-144, -144, 37, 37, 94, 94, 140, 140, 179, 185, 226, 226, 228, 234, 234, 242, 279, 281, 281, 284, 297, 301, 301, 305, 331, 332, 343, 355, 366, 397, 397, 412, 423, 425, 425, 426, 428, 428, 445, 445, 472, 488, 491, 491, 543, 543, 564, 564, 616, 631, 735, 744, 756, 760], "R": [-80, -80, 115, 115, 153, 153, 162, 162, 175, 175, 196, 196, 212, 212, 244, 244, 264, 264, 280, 280, 301, 301, 303, 303, 317, 317, 355, 355, 377, 377, 393, 393, 405, 405, 433, 433, 459, 459, 488, 488, 504, 504, 526, 526, 573, 573, 594, 594, 604, 604, 725, 725, 761, 761], "X": [-71, -71, 116, 116, 156, 156, 178, 178, 181, 181, 187, 187, 199, 199, 249, 249, 252, 252, 265, 265, 302, 302, 309, 309, 331, 331, 351, 351, 368, 368, 401, 401, 417, 417, 420, 420, 457, 457, 497, 497, 500, 500, 528, 528, 566, 566, 593, 593, 610, 610, 712, 712, 773, 773]}, "dispersion_cm-1": {"(ζ, 0, 0)": {"ζ = 0": [-163, -157, 0, 0, 0, 66, 83, 150, 154, 156, 170, 220, 227, 259, 269, 269, 270, 292, 293, 310, 310, 315, 317, 320, 325, 332, 347, 356, 356, 372, 387, 402, 405, 408, 433, 446, 446, 454, 457, 473, 510, 514, 515, 532, 556, 556, 559, 601, 623, 627, 637, 689, 785, 805], "ζ = 1/4*": [-115, 69, 76, 111, 122, 130, 133, 144, 162, 170, 180, 215, 226, 227, 243, 245, 251, 278, 280, 296, 296, 303, 324, 329, 335, 336, 351, 353, 354, 375, 381, 400, 406, 422, 430, 441, 445, 451, 476, 476, 507, 514, 518, 528, 550, 568, 591, 595, 612, 622, 640, 717, 776, 795], "ζ = 1/2": [-71, -71, 116, 116, 156, 156, 178, 178, 181, 181, 187, 187, 199, 199, 249, 249, 252, 252, 265, 265, 302, 302, 309, 309, 331, 331, 351, 351, 368, 368, 401, 401, 417, 417, 420, 420, 457, 457, 497, 497, 500, 500, 528, 528, 566, 566, 593, 593, 610, 610, 712, 712, 773, 773]}, "(ζ, ζ, 0)": {"ζ = 0": [-163, -157, 0, 0, 0, 66, 83, 150, 154, 156, 170, 220, 227, 259, 269, 269, 270, 292, 293, 310, 310, 315, 317, 320, 325, 332, 347, 356, 356, 372, 387, 402, 405, 408, 433, 446, 446, 454, 457, 473, 510, 514, 515, 532, 556, 556, 559, 601, 623, 627, 637, 689, 785, 805], "ζ = 1/4*": [-68, 74, 84, 90, 95, 138, 150, 161, 176, 181, 194, 198, 204, 239, 240, 254, 271, 274, 285, 287, 305, 305, 313, 314, 323, 332, 348, 363, 364, 378, 380, 386, 402, 427, 431, 441, 447, 463, 465, 473, 485, 501, 504, 538, 550, 554, 557, 583, 612, 624, 677, 740, 767, 787], "ζ = 1/2": [-148, -148, 40, 40, 88, 88, 129, 129, 143, 143, 233, 233, 244, 244, 266, 266, 281, 281, 301, 301, 302, 302, 326, 326, 328, 328, 332, 332, 349, 349, 373, 373, 429, 429, 431, 431, 443, 443, 454, 454, 479, 479, 482, 482, 545, 545, 565, 565, 624, 624, 736, 736, 761, 761]}, "(0, 0, ζ)": {"ζ = 0": [-163, -163, 0, 0, 0, 66, 66, 150, 154, 154, 170, 220, 220, 227, 259, 269, 270, 270, 293, 310, 310, 314, 317, 317, 331, 332, 332, 356, 372, 372, 402, 405, 405, 433, 446, 446, 453, 457, 473, 473, 490, 510, 532, 532, 553, 556, 556, 559, 601, 623, 627, 639, 786, 805], "ζ = 1/4*": [-160, -160, 41, 41, 67, 67, 77, 146, 146, 157, 181, 205, 219, 219, 232, 263, 263, 282, 282, 307, 307, 323, 323, 323, 337, 337, 343, 347, 370, 370, 410, 412, 412, 430, 441, 441, 454, 457, 471, 471, 495, 508, 534, 534, 555, 555, 562, 564, 604, 622, 630, 637, 789, 803], "ζ = 1/2": [-159, -159, 49, 49, 92, 92, 124, 124, 148, 148, 177, 177, 227, 227, 239, 239, 251, 251, 306, 306, 315, 315, 327, 327, 345, 345, 345, 345, 366, 366, 422, 422, 424, 424, 430, 430, 456, 456, 470, 470, 503, 503, 536, 536, 554, 554, 569, 569, 616, 616, 633, 633, 796, 796]}}, "density_of_states": {"bin_width_cm-1": 50, "percent_of_modes": [0, 3, 5, 8, 8, 10, 12, 8, 10, 9, 6, 6, 4, 1, 2, 4, 0], "percent_imaginary": 2.7}, "mean_frequency_cm-1": null, "zero_point_energy_meV_per_atom": null, "vibrational_entropy_J_per_K_mol_atoms": null, "isochoric_heat_capacity_J_per_K_mol_atoms": null}, "structure": {"cell": {"a": 4.548, "c": 9.254}, "sites": [["Mn", "2a", 0, 0, 0], ["Ti", "2a", 0, 0, 0.338], ["Mo", "2a", 0, 0, 0.667], ["O", "4c", 0.1992, 0.1992, 0.4973], ["O", "4c", 0.2013, 0.2013, 0.8267], ["O", "4c", 0.2049, 0.2049, 0.173]], "relaxed_in": "r²SCAN+U (U = 1.7 eV on Mn, 1.4 eV on Ti and 2.7 eV on Mo)", "starting_structure": "a calculated one from the Alexandria database"}, "ground_state": {"method": "r²SCAN+U", "program": "our DFT code", "energy_above_hull_meV_per_atom": 62, "magnetic_order": "ferromagnetic"}, "notes_on_the_results": {"notes": ["For the interpolation, each force constant, apart from the dipoles' part, which is summed by Ewald's method, is shared among its pair's periodic images, with weights that fall as the seventh power of their distance, and the shares are then adjusted to meet Born and Huang's conditions of rotational invariance and zero stress. That leaves the modes at the superlattice's own wavevectors as they were calculated.", "There are imaginary modes at 6 of the 6 wavevectors that were calculated. The lowest calculated mode is 163i cm⁻¹ at Γ. It has 90% of its kinetic energy on O. O moves furthest. So the crystal would distort at 0 K, unless zero-point motion prevents it. Heat can make such a structure stable, which harmonic phonons can't show.", "The optical frequencies at Γ are without the shift of the longitudinal modes, which takes none above the highest.", "The sums over the modes don't count as values, since they need every mode to be real. With every imaginary mode, which is 2.7% of all, taken as a real one of the same size, the sums over the zone give a mean frequency of 367 cm⁻¹, a zero-point energy of 68.3 meV per atom, and at 298 K an entropy of 18.0 and a heat capacity of 18.9 J/(K·mol of atoms). The lowest gap in the spectrum runs from 744 to 756 cm⁻¹.", "The forces are those of its calculated ferromagnetic order at 0 K.", "The dispersion's lines are in the reciprocal axes of the conventional cell, and run from Γ up to the wave that doubles the primitive cell. A point with * is interpolated, which is least sure for the lowest branches, and can make a real mode imaginary, or an imaginary one real. At ζ = 0 the longitudinal modes have their shift for that direction. On a superlattice under 10 Å across, a low mode with * can be off by half or more, as one was in our test of HfVGe."]}, "run_times": {"this_property": ["Our DFT code, r²SCAN+U single point, 74 runs (spin-polarised): from 39 s (18 atoms, 512 k-points) to 7.8 min (36 atoms, 256 k-points) on 16 vCPUs, summing to 3.9 h.", "Our DFT code, PBEsol+U single point, 6 runs (18 atoms, spin-polarised): from 12 s (32 k-points, light settings) to 62 s (256 k-points) on 4 vCPUs (Intel Xeon), summing to 3.0 min.", "Our DFT code, PBEsol+U search for the lowest filling of the orbitals, 2 runs (18 atoms, 16 k-points, spin-polarised, light settings): 15 to 69 s each on 4 vCPUs (Intel Xeon).", "Our DFT code, PBEsol+U relaxation (18 atoms, 100 k-points, spin-polarised, 6 steps): 11 s on 16 vCPUs (AMD EPYC).", "Our DFT code, PBEsol+U single point with band energies (18 atoms, 192 k-points, bands at 73 k-points, spin-polarised): 22 s on 16 vCPUs (AMD EPYC).", "Our DFT code, PBEsol+U single point with band energies (18 atoms, 192 k-points, bands at 6 k-points, spin-polarised): 41 s on 4 vCPUs (Intel Xeon).", "Our DFT code, PBEsol+U DFPT permittivity and Born charges with their ground state (18 atoms, 192 k-points, further k-points of its own for the field's response, spin-polarised): 64 s on 16 vCPUs (AMD EPYC).", "phonopy, phonon spectrum and thermal properties from given force constants (18 atoms): 5 s on 4 vCPUs (Intel Xeon).", "phonopy, phonon spectrum and thermal properties from given force constants (18 atoms): 21 s on 1 vCPU (Intel Xeon).", "phonopy, phonon density of states from given force constants (18 atoms): 3 s on 1 vCPU (Intel Xeon).", "phonopy, phonon dispersion from given force constants (18 atoms): 1 s on 1 vCPU (Intel Xeon).", "Together these used 63 vCPU-hours."]}}